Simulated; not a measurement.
{"formula": "Ti2Rh2BiSb", "space_group": "Pm", "property": "refractive index and optical absorption", "method": {"name": "r²SCAN by independent particles, moved to HSE06's gap, without excitons, local fields, phonons or spin–orbit coupling", "program": "dft", "known_error": "In our tests on 54 crystals with direct gaps over 1.2 eV, it missed the refractive index measured below the gap by 3% on average, while Abbe numbers were about a quarter too high, and absorption near the edge was often only half the measured."}, "notes": ["If p, d or f levels of Bi and Sb form a band edge, spin–orbit coupling mixes them, which can brighten a weak or forbidden transition, though not one that parity forbids, and can shrink the spread between polarisations.", "The onsets share the error of HSE06's gap. In our tests on 13 compounds of Ru, Rh or Os without moments, to which it gave under 2.3 eV, HSE06's gap was always wider than the measured one, by 0.35 eV on average."], "caution": "Some of these results are doubtful; see the notes after them.", "structure": {"cell": {"a": 10.682, "b": 4.357, "c": 10.698, "beta": 109.5}, "sites": [["Ti", "1a", 0, 0, 0], ["Ti", "1a", 0.2458, 0, 0.7508], ["Ti", "1a", 0.4971, 0, 0.5032], ["Ti", "1a", 0.7474, 0, 0.2573], ["Ti", "1b", 0.1227, 0.5, 0.383], ["Ti", "1b", 0.3723, 0.5, 0.1274], ["Ti", "1b", 0.6205, 0.5, 0.8758], ["Ti", "1b", 0.8745, 0.5, 0.6264], ["Rh", "1a", 0.0021, 0, 0.7515], ["Rh", "1a", 0.2455, 0, 0.5073], ["Rh", "1a", 0.5026, 0, 0.2581], ["Rh", "1a", 0.747, 0, 0.002], ["Rh", "1b", 0.1241, 0.5, 0.1217], ["Rh", "1b", 0.368, 0.5, 0.8728], ["Rh", "1b", 0.6168, 0.5, 0.623], ["Rh", "1b", 0.8732, 0.5, 0.3848], ["Bi", "1a", 0.2477, 0, 0.2547], ["Bi", "1a", 0.4964, 0, 0.0033], ["Bi", "1a", 0.7483, 0, 0.7514], ["Bi", "1b", 0.8741, 0.5, 0.1305], ["Sb", "1a", 0.9971, 0, 0.5032], ["Sb", "1b", 0.1224, 0.5, 0.8755], ["Sb", "1b", 0.3715, 0.5, 0.6273], ["Sb", "1b", 0.6227, 0.5, 0.3788]], "relaxed_in": "r²SCAN", "starting_structure": "a calculated one from the Open Quantum Materials Database"}, "values": {"refractive_index_at_long_wavelengths": 4.11, "electronic_permittivity": 16.9, "refractive_index_at_589_nm": 5.82, "refractive_index_at_589_nm_by_polarisation": {"along b": 5.8, "nearly perpendicular to the bc plane": 5.82, "at 5° from c": 5.84}, "birefringence_at_long_wavelengths": 0.008, "birefringence_at_589_nm": 0.046, "abbe_number": null, "onset_of_direct_absorption_at_1_per_μm_eV": 1.97, "onset_above_band_gap_eV": 0.63, "onset_of_direct_absorption_at_10_per_μm_eV": 2.23, "direct_absorption_at_589_nm_per_μm": 2.2, "efficiency_of_an_ideal_solar_cell_0.5_μm_thick_by_direct_absorption_percent": 16.5}, "ground_state": {"method": "r²SCAN", "program": "dft", "energy_above_hull_meV_per_atom": 1, "magnetic_order": "none"}, "notes_on_the_results": {"notes": ["Every transition is moved up by 0.43 eV, which makes the least direct gap 1.35 eV, as in HSE06. That is also its band gap.", "The transition across r²SCAN's least direct gap, at Γ, is forbidden or nearly so: its Kane energy 2|p|²/m is under 0.01 eV. The first transition at that point whose mean Kane energy is 1 eV or more lies 0.90 eV higher.", "Direct absorption that is under 1 per μm, but can still matter in a thick piece, begins at the least direct gap of 1.35 eV.", "Some polarisation reaches 1 per μm at 1.92 eV, and at 2.02 eV all of them do, a spread of 0.09 eV. The first polarisation lies at 17° from c and the last at 38° from a, 89° apart.", "Up to 8 eV, the mean ε₂, smoothed by 0.1 eV, has peaks of 40 at 2.7 eV, 26 at 4.1 eV, 11 at 6.0 eV and 7.1 at 7.6 eV.", "Light of 589 nm lies above the direct gap, so the index there is the real part of a complex one, which we haven't tested and which can change fast with the wavelength. The mean index rises by 0.9173 from 656 to 486 nm, for an Abbe number of 5.3, which doesn't count, since the crystal absorbs at or near those wavelengths.", "Sunlight (AM1.5G) offers 34.9 mA/cm² above the band gap of 1.35 eV, of which a film 500 nm thick on a mirror, with no reflection at its front, absorbs 17.4. With only the radiative loss of a perfect absorber with that gap, a film's efficiency would be 16.5%.", "Spin–orbit coupling, which is left out, narrows the least direct gap by 0.07 eV, and may move the onsets by as much.", "The remaining notes are on the crystal's structure and ground state.", "The ground state's band edges weren't searched for again with spin–orbit coupling, so its gap with that may be too wide.", "Without spin–orbit coupling, a narrow gap in r²SCAN of a compound of Sb, Te, Hg or Tl can be too wide as well as too narrow."]}, "run_times": {"this_property": ["HSE06 single point with band energies (24 atoms, 48 k-points, bands at 4 k-points): 80 s on 32 vCPUs (AMD EPYC).", "r²SCAN single point with independent-particle optics (24 atoms, 72 k-points, 36-point k-mesh for the optics, 347 bands, k·p interpolation between the k-points): 2.0 min on 16 vCPUs (AMD EPYC).", "r²SCAN single point with independent-particle optics (24 atoms, 72 k-points, 1 k-point for the optics, 114 empty bands): 50 s on 16 vCPUs (AMD EPYC).", "Together these used 88 vCPU-minutes."]}}